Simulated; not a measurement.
{"series": "A metal's adatom takes a ligand from the terrace and desorbs (the metal and its face: Cu on Cu(111); the element that it takes: Cl; its other ligands, which are O atoms: 0; the atoms of that element on the cell's terrace: 1)", "what_changes": "the atoms of that element that it already has", "about": "These values are gathered from the members' own records, and the series may have further members that aren't given here. A pair of members is compared in the methods that have both. The methods disagree on it if two put it in opposite orders, each by more than any stated margin, and it's otherwise too close to tell if one is within that margin. Signs are counted likewise. A percentage is null where the mean size is within the margin. Agreement between methods doesn't show that they're right.", "quantities": [{"quantity": "the barrier to the ligand's uptake, from the lowest earlier minimum, in eV", "methods_and_checks": ["Plane-wave PAW DFT on slabs in the DFT code, with no zero-point terms. A learned potential proposed the structures, r²SCAN+rVV10 converged them, and any other method is a single point on those. This sort of step hasn't been checked against measurements. In a related check of 14 measured bonds of H, O, Cl and I atoms to metals, r²SCAN+rVV10 overbound by a mean 12% (28% in the four with a halogen), where RPBE erred by 5%. RPBE has no dispersion term, so can put a state that dispersion binds, as it does a large adsorbed molecule, far too high. The methods' agreement is therefore also counted without it. Each member's path starts from just one arrangement. So a difference of several tenths of an eV, or as much as a barrier itself, may only reflect the side from which the ligand comes, or a missed path."], "members": [{"member": "0", "note": "The barrier counts from before a move of 1.5 Å to the path's start, whose own saddle wasn't located. ", "r²SCAN+rVV10": 0.14, "rev-vdW-DF2": 0.11, "RPBE": 0.08}, {"member": "1", "note": "Its own record lists a doubt. Its saddle is very loose, or another motion's. The barrier's saddle is that of the approach across the terrace, with the new bond's atoms still 3.3 Å apart. The barrier counts from before a move of 4.6 Å to the path's start, whose own saddle wasn't located. ", "r²SCAN+rVV10": 0.19, "rev-vdW-DF2": 0.19, "RPBE": 0.2}], "agreement": {"margin": 0.03, "all methods but RPBE": {"on_each_member's_sign": {"agree": 2, "disagree": 0}, "on_each_pair's_order": {"agree": 1, "disagree": 0}}, "all methods": {"on_each_member's_sign": {"agree": 2, "disagree": 0}, "on_each_pair's_order": {"agree": 1, "disagree": 0}}, "rev-vdW-DF2 against r²SCAN+rVV10": {"on_each_member's_sign": {"agree": 2, "disagree": 0}, "on_each_pair's_order": {"agree": 1, "disagree": 0}, "mean_difference": -0.015, "mean_absolute_difference_as_percent_of_the_mean_size": 9.1, "mean_absolute_difference_in_changes_between_members_as_percent_of_their_mean_size": 60.0}, "RPBE against r²SCAN+rVV10": {"on_each_member's_sign": {"agree": 2, "disagree": 0}, "on_each_pair's_order": {"agree": 1, "disagree": 0}, "mean_difference": -0.025, "mean_absolute_difference_as_percent_of_the_mean_size": 21.2, "mean_absolute_difference_in_changes_between_members_as_percent_of_their_mean_size": 140.0}}}, {"quantity": "the reaction energy of the ligand's uptake, to the lowest adsorbed product found, in eV", "methods_and_checks": ["Plane-wave PAW DFT on slabs in the DFT code, with no zero-point terms. A learned potential proposed the structures, r²SCAN+rVV10 converged them, and any other method is a single point on those. This sort of step hasn't been checked against measurements. In a related check of 14 measured bonds of H, O, Cl and I atoms to metals, r²SCAN+rVV10 overbound by a mean 12% (28% in the four with a halogen), where RPBE erred by 5%. RPBE has no dispersion term, so can put a state that dispersion binds, as it does a large adsorbed molecule, far too high. The methods' agreement is therefore also counted without it."], "members": [{"member": "0", "r²SCAN+rVV10": -0.06, "rev-vdW-DF2": -0.08, "RPBE": -0.18}, {"member": "1", "note": "Its own record lists a doubt.", "r²SCAN+rVV10": -0.12, "rev-vdW-DF2": -0.17, "RPBE": -0.27}], "agreement": {"margin": 0.03, "all methods but RPBE": {"on_each_member's_sign": {"agree": 2, "disagree": 0}, "on_each_pair's_order": {"agree": 1, "disagree": 0}}, "all methods": {"on_each_member's_sign": {"agree": 2, "disagree": 0}, "on_each_pair's_order": {"agree": 1, "disagree": 0}}, "rev-vdW-DF2 against r²SCAN+rVV10": {"on_each_member's_sign": {"agree": 2, "disagree": 0}, "on_each_pair's_order": {"agree": 1, "disagree": 0}, "mean_difference": -0.035, "mean_absolute_difference_as_percent_of_the_mean_size": 38.9, "mean_absolute_difference_in_changes_between_members_as_percent_of_their_mean_size": 50.0}, "RPBE against r²SCAN+rVV10": {"on_each_member's_sign": {"agree": 2, "disagree": 0}, "on_each_pair's_order": {"agree": 1, "disagree": 0}, "mean_difference": -0.135, "mean_absolute_difference_as_percent_of_the_mean_size": 150.0, "mean_absolute_difference_in_changes_between_members_as_percent_of_their_mean_size": 50.0}}}, {"quantity": "the desorption energy of the lowest adsorbed product found, in eV", "methods_and_checks": ["Plane-wave PAW DFT on slabs in the DFT code, with no zero-point terms. A learned potential proposed the structures, r²SCAN+rVV10 converged them, and any other method is a single point on those. This sort of step hasn't been checked against measurements. In a related check of 14 measured bonds of H, O, Cl and I atoms to metals, r²SCAN+rVV10 overbound by a mean 12% (28% in the four with a halogen), where RPBE erred by 5%. RPBE has no dispersion term, so can put a state that dispersion binds, as it does a large adsorbed molecule, far too high. The methods' agreement is therefore also counted without it."], "members": [{"member": "0", "r²SCAN+rVV10": 2.91, "rev-vdW-DF2": 2.41, "RPBE": 1.62}, {"member": "1", "note": "Its own record lists a doubt.", "r²SCAN+rVV10": 3.4, "rev-vdW-DF2": 2.92, "RPBE": 1.85}], "agreement": {"margin": 0.03, "all methods but RPBE": {"on_each_member's_sign": {"agree": 2, "disagree": 0}, "on_each_pair's_order": {"agree": 1, "disagree": 0}}, "all methods": {"on_each_member's_sign": {"agree": 2, "disagree": 0}, "on_each_pair's_order": {"agree": 1, "disagree": 0}}, "rev-vdW-DF2 against r²SCAN+rVV10": {"on_each_member's_sign": {"agree": 2, "disagree": 0}, "on_each_pair's_order": {"agree": 1, "disagree": 0}, "mean_difference": -0.49, "mean_absolute_difference_as_percent_of_the_mean_size": 15.5, "mean_absolute_difference_in_changes_between_members_as_percent_of_their_mean_size": 4.1}, "RPBE against r²SCAN+rVV10": {"on_each_member's_sign": {"agree": 2, "disagree": 0}, "on_each_pair's_order": {"agree": 1, "disagree": 0}, "mean_difference": -1.42, "mean_absolute_difference_as_percent_of_the_mean_size": 45.0, "mean_absolute_difference_in_changes_between_members_as_percent_of_their_mean_size": 53.1}}}, {"quantity": "the reaction energy, to the product in the gas, in eV", "methods_and_checks": ["Plane-wave PAW DFT on slabs in the DFT code, with no zero-point terms. A learned potential proposed the structures, r²SCAN+rVV10 converged them, and any other method is a single point on those. This sort of step hasn't been checked against measurements. In a related check of 14 measured bonds of H, O, Cl and I atoms to metals, r²SCAN+rVV10 overbound by a mean 12% (28% in the four with a halogen), where RPBE erred by 5%. RPBE has no dispersion term, so can put a state that dispersion binds, as it does a large adsorbed molecule, far too high. The methods' agreement is therefore also counted without it."], "members": [{"member": "0", "r²SCAN+rVV10": 2.85, "rev-vdW-DF2": 2.32, "RPBE": 1.44}, {"member": "1", "note": "Its own record lists a doubt.", "r²SCAN+rVV10": 3.28, "rev-vdW-DF2": 2.75, "RPBE": 1.57}], "agreement": {"margin": 0.03, "all methods but RPBE": {"on_each_member's_sign": {"agree": 2, "disagree": 0}, "on_each_pair's_order": {"agree": 1, "disagree": 0}}, "all methods": {"on_each_member's_sign": {"agree": 2, "disagree": 0}, "on_each_pair's_order": {"agree": 1, "disagree": 0}}, "rev-vdW-DF2 against r²SCAN+rVV10": {"on_each_member's_sign": {"agree": 2, "disagree": 0}, "on_each_pair's_order": {"agree": 1, "disagree": 0}, "mean_difference": -0.53, "mean_absolute_difference_as_percent_of_the_mean_size": 17.3, "mean_absolute_difference_in_changes_between_members_as_percent_of_their_mean_size": 0.0}, "RPBE against r²SCAN+rVV10": {"on_each_member's_sign": {"agree": 2, "disagree": 0}, "on_each_pair's_order": {"agree": 1, "disagree": 0}, "mean_difference": -1.56, "mean_absolute_difference_as_percent_of_the_mean_size": 50.9, "mean_absolute_difference_in_changes_between_members_as_percent_of_their_mean_size": 69.8}}}]}